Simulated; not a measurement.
{"formula": "Sc2ZrRu3", "space_group": "P-3m1", "property": "Mössbauer parameters", "of": {"nucleus": "99Ru"}, "method": {"name": "r²SCAN", "program": "dft", "known_error": "In our tests its isomer shifts missed 11 measured ones by 0.06 mm/s on average, of a range of 1.9."}, "notes": ["The parameters are for atoms at rest. Velocities are for the γ ray of 89.4 keV. The coupling is eQVzz, for the excited level's tabulated quadrupole moment Q of +231 mb (Stone, IAEA, INDC(NDS)-0833, 2021). A site's number counts its element's sites in the structure's order.", "The isomer shift is against Ru metal, from the density at the nucleus by a straight line that is fitted to the measured shifts of 11 sites. Four of those are complex ions, which we calculated in salts of our own choice. We haven't compared this nucleus's calculated couplings with measured ones."], "values": {"sites": {"Ru1": {"isomer_shift_mm_per_s": -0.09, "quadrupole_coupling_mm_per_s": -0.05, "Vzz_1e21_V_per_m2": -0.64, "asymmetry": 0, "Vzz_axis": "along c (towards a neighbouring Sc)"}, "Ru2": {"isomer_shift_mm_per_s": -0.09, "quadrupole_coupling_mm_per_s": -0.05, "Vzz_1e21_V_per_m2": -0.61, "asymmetry": 0, "Vzz_axis": "along c (along its bonds to Sc and Zr)"}, "Ru3": {"isomer_shift_mm_per_s": -0.11, "quadrupole_coupling_mm_per_s": 0.18, "Vzz_1e21_V_per_m2": 2.3, "asymmetry": 0, "Vzz_axis": "along c (along its bonds to Sc and Zr)"}}, "mean_isomer_shift_mm_per_s": -0.1}, "structure": {"cell": {"a": 4.548, "c": 11.112}, "sites": [["Sc", "1a", 0, 0, 0], ["Sc", "1b", 0, 0, 0.5], ["Sc", "2d", "1/3", "2/3", 0.1624], ["Zr", "2d", "1/3", "2/3", 0.6689], ["Ru", "2c", 0, 0, 0.2514], ["Ru", "2d", "1/3", "2/3", 0.4166], ["Ru", "2d", "1/3", "2/3", 0.9149]], "relaxed_in": "r²SCAN", "starting_structure": "a calculated one from the Alexandria database"}, "ground_state": {"method": "r²SCAN", "program": "dft", "energy_above_hull_meV_per_atom": 1, "magnetic_order": "none"}, "notes_on_the_results": {"notes": ["At Ru1, a coarser mesh of k-points changes the quadrupole coupling by 0.01 mm/s.", "At Ru2, a coarser mesh of k-points changes the quadrupole coupling by 0.01 mm/s.", "By Löwdin's projections, Ru1's d orbitals hold 7.55 electrons, and dxy + dx²−y² − (dxz + dyz)/2 − dz² is −0.04, with z along the axis of Vzz; Ru2's d orbitals hold 7.53 electrons, and dxy + dx²−y² − (dxz + dyz)/2 − dz² is −0.01, with z along the axis of Vzz; Ru3's d orbitals hold 7.59 electrons, and dxy + dx²−y² − (dxz + dyz)/2 − dz² is +0.04, with z along the axis of Vzz. These counts move charge from anions to cations, so they compare only between sites with like neighbours, and to about 0.03 electron. A positive imbalance makes Vzz more positive, but uneven p orbitals, which aren't counted, often outweigh it."]}, "run_times": {"this_property": ["r²SCAN single point with electric field gradients (12 atoms, 1,125 k-points): 17 s on 16 vCPUs (Intel Xeon).", "r²SCAN single point with electric field gradients (12 atoms, 605 k-points): 28 s on 4 vCPUs (Intel Xeon).", "r²SCAN single point (12 atoms, 605 k-points): 45 s on 4 vCPUs (Intel Xeon).", "Together these used 9.4 vCPU-minutes."]}}